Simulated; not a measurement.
{"formula": "Ni5V(PO4)6", "space_group": "R3", "property": "band gap and magnetic moments under pressure", "method": {"name": "r²SCAN+U (U = 2.4 eV on Ni and 1 eV on V), from cells of slightly less and more volume with the shape and atoms relaxed, at 0 K", "program": "dft", "known_error": "In our tests of r²SCAN on nine mostly stiff crystals without moments, the gap's dE/d ln V was on average 1.0 eV from the measured one and its dE/dP 7 meV per GPa, though a soft crystal's error per GPa can be many times that, and those tests say nothing of a magnet's slopes."}, "notes": ["The remaining notes are on the crystal's structure and ground state.", "In our tests on oxides of divalent Mn or Ni, the gap in r²SCAN with a U was mostly too narrow, by up to 1.8 eV.", "r²SCAN+U can choose the wrong magnetic order, or give one to a crystal that really has none."], "caution": "Some of these results are doubtful; see the notes after them.", "values": {"gap_slope_with_pressure_meV_per_GPa": null, "gap_slope_with_log_volume_eV": null, "least_direct_gap_slope_with_log_volume_eV": null, "log_moment_slope_with_log_volume": 0.48, "hydrostatic_bulk_modulus_GPa": 111}, "structure": {"cell": {"a": 8.494, "c": 20.244}, "sites": [["Ni", "3a", 0, 0, 0], ["Ni", "3a", 0, 0, 0.1393], ["Ni", "3a", 0, 0, 0.2792], ["Ni", "3a", 0, 0, 0.5037], ["Ni", "3a", 0, 0, 0.6428], ["V", "3a", 0, 0, 0.7868], ["P", "9b", 0.0002, 0.7016, 0.3933], ["P", "9b", 0.0033, 0.2971, 0.893], ["O", "9b", 0.01, 0.8097, 0.4531], ["O", "9b", 0.0427, 0.1994, 0.5724], ["O", "9b", 0.0543, 0.2192, 0.9514], ["O", "9b", 0.1365, 0.6723, 0.997], ["O", "9b", 0.1582, 0.4805, 0.4981], ["O", "9b", 0.156, 0.4875, 0.8764], ["O", "9b", 0.1595, 0.668, 0.7343], ["O", "9b", 0.1762, 0.157, 0.7196]], "relaxed_in": "r²SCAN+U (U = 2.4 eV on Ni and 1 eV on V)", "starting_structure": "a calculated one from the Alexandria database"}, "ground_state": {"method": "r²SCAN+U", "program": "dft", "energy_above_hull_meV_per_atom": 120, "band_gap_eV": 0.28, "magnetic_order": "antiferromagnetic"}, "notes_on_the_results": {"notes": ["With 1% less and more volume (steps of 0.01 in ln V), and the shape and atoms relaxed, in the same magnetic order, the pressure changes by +1.12 and −1.10 GPa, which is a bulk modulus of 111 GPa. Each 1% of volume changes a by 0.34% and c by 0.32%.", "The r²SCAN+U gap changes by −6 meV when squeezed and by +14 meV when stretched. Those make no single slope. The squeezed side alone gives a dE/d ln V of 0.56 eV and the stretched side 1.40, and neither counts as a result.", "The least direct gap changes by −3 meV when squeezed and by +9 meV when stretched. Those make no single slope. The squeezed side alone gives a dE/d ln V of 0.27 eV and the stretched side 0.95, and neither counts as a result.", "The integral of the spin density's size, which is 0.34 μB per atom, changes by −0.44% when squeezed and by +0.51% when stretched, so d ln m/d ln V is 0.48."]}, "run_times": {"this_property": ["r²SCAN+U relaxation in a fixed cell, 5 runs (72 atoms, 49 k-points, spin-polarised): from 78 s (2 steps) to 6.1 min (8 steps) on 16 vCPUs (Intel Xeon), summing to 20 min.", "r²SCAN+U single point with band energies, 3 runs (72 atoms, 49 k-points, bands at 53 k-points, spin-polarised): 5.0 to 8.2 min each on 16 vCPUs (Intel Xeon), summing to 20 min.", "Together these used 11 vCPU-hours."]}}